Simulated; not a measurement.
{"formula": "NaDySe2", "space_group": "R-3m", "property": "point defect", "of": {"defect": "interstitial Se"}, "method": {"name": "HSE06 supercell at one k-point, with the atoms held where r²SCAN+rVV10 left them after a search in PBEsol, and corrected for its size", "program": "VASP 6.6.1, with our DFT code for the band gap and the permittivities, and pydefect 0.10.1 for the correction"}, "notes": ["Charges from +2 to −2 were calculated, in a supercell of 48 atoms whose images lie 11.0 Å apart. There, at one mean-value k-point, away from Γ, VASP relaxed 16 defect structures with PBEsol, and then, with r²SCAN+rVV10, the best at each charge that the defect held. A relaxation stops, often at its first step in the second functional, once it is predicted to gain under 4 meV more in the first or 8 meV in the second, and that gain is counted. One that runs out of steps may have up to 50 meV left. The size correction (after Kumagai and Oba) uses a static permittivity of 8.8 to 15.2 by axis.", "Only its likeliest places were calculated, so a lower one may have been missed. Only the nearest neighbours are listed, so longer bonds may be left out.", "The remaining notes are on the crystal's structure and ground state.", "Dy is calculated as trivalent, with its 4f electrons held in the core, so their moment and levels are left out. Its PAW file is pslibrary's, regenerated with an added f projector that was set by agreement with VASP.", "The gap in r²SCAN+rVV10 is usually too narrow, but the 4f levels that are left out, above all Pr's and Tb's, can really lie inside a wide gap, and make the real one narrower still."], "caution": "Some of these results are doubtful; see the notes after them.", "values": {"host_band_gap_eV": 2.62, "stable_charges": [2, 0, -2], "further_charges_may_be_stable": true, "transition_levels": [{"charges": "+2/0", "above_valence_band_eV": 0.32, "below_conduction_band_eV": 2.3}, {"charges": "0/-2", "above_valence_band_eV": 2.59, "below_conduction_band_eV": 0.03}]}, "structure": {"cell": {"a": 4.103, "c": 20.584}, "sites": [["Na", "3a", 0, 0, 0], ["Dy", "3b", 0, 0, 0.5], ["Se", "6c", 0, 0, 0.2442]], "relaxed_in": "r²SCAN+rVV10", "starting_structure": "a calculated one from the Materials Project"}, "ground_state": {"method": "r²SCAN+rVV10", "program": "our DFT code", "energy_above_hull_meV_per_atom": 0, "magnetic_order_without_4f_moments": "none"}, "notes_on_the_results": {"notes": ["VASP then ran HSE06 on six of the defect's structures and on the perfect cell, with the atoms held. Those are the states that were stable in r²SCAN or might become so, and the hybrid hasn't tested any other charge. The valence-band top is the perfect cell's highest level, moved by r²SCAN's step from its k-point to the true top, and the gap of 2.6 eV is HSE06's by our DFT code. The 4f electrons of Dy are held in the core, so any band edge, level or trapping that they would bring is left out.", "As the Fermi level rises through the gap, the defect's charge goes from +2 to 0, then −2. (+2/0) lies 0.32 eV above the valence-band top and 2.30 eV below the conduction-band bottom. It takes more than one electron at once, but there the charge +1 lies 0.08 eV higher, so near that a negative U isn't shown. (0/−2) lies 2.59 eV above the valence-band top and 0.03 eV below the conduction-band bottom. It takes more than one electron at once (negative U), and there the charge −1 lies 0.44 eV higher.", "Counting from the valence-band top, the study from r²SCAN+rVV10's energies, in the same gap, has (+2/0) at 0.32 eV; (0/−2) at 2.54 eV.", "At a charge of −2, it has 1 Na at 2.50 Å, 3 Dy at 2.71 Å and 3 Se at 2.91 to 2.95 Å, and one Na atom has moved 0.8 Å away from it. At a charge of 0, it has 1 Se at 2.35 Å, 1 Na at 2.62 Å and 1 Dy at 2.72 Å, and one Se atom has moved 1.2 Å away from it. At a charge of +2, it has 3 Se at 2.54 to 2.59 Å and 1 Na at 2.66 Å, and one Na atom has moved 1.1 Å away from it.", "That near the conduction-band bottom, and at so high a charge, (0/−2) may not lie in the gap at all, given the error of the correction for the cell's size.", "HSE06 often makes so wide a gap too narrow, by a few tenths of an eV or, in the widest, by over 2 eV, so levels may lie further from one edge or both than is given, and one just inside the true gap may be missed."], "on_the_method": {"known_error": "This sort of defect wasn't checked systematically, but donors' levels deeper than 0.1 eV were 0.3 eV from measured ones on average, and anion vacancies' 0.5 eV."}}, "run_times": {"this_property": ["Our DFT code, r²SCAN single point, 2 runs (4 atoms): 6 s (108 k-points) and 8 s (400 k-points) on 4 vCPUs (AMD EPYC).", "Our DFT code, r²SCAN single point with band energies, 3 runs (4 atoms): from 6 s (108 k-points, bands at 8 k-points) to 7 s (196 k-points, bands at 4 k-points) on 4 vCPUs (AMD EPYC), summing to 20 s.", "Our DFT code, HSE06 single point (4 atoms, 108 k-points): 13 s on 16 vCPUs (AMD EPYC).", "Our DFT code, r²SCAN DFPT Γ-point phonons, permittivity and Born charges with their ground state (4 atoms, 108 k-points, 864-point k-mesh for the field's response in a reduced basis, 1,176-point k-mesh for the sum of the electric susceptibility): 4.5 min on 4 vCPUs (AMD EPYC).", "pydefect, finite-size charge corrections, 28 runs: 2 to 4 s each on 4 vCPUs, summing to 85 s.", "Its runs, timed or not, include those on the perfect crystal, and the semilocal search for the defect's structures."]}}